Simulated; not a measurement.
{"formula": "Na4I3Br", "space_group": "P2/c", "property": "Bader charges", "method": {"name": "r²SCAN+rVV10, with Bader's analysis of the density", "program": "our DFT code", "known_error": "In our tests on over 100 crystals, our DFT code's and VASP's mean charges of an element differed by 0.01 e in the median, and by about 0.3 e at most, in perchlorates, where our DFT code's match a calculation with all the electrons."}, "notes": ["A Bader charge is not an oxidation state: in a salt it's usually smaller, and in an alloy it also counts how the atoms share the space.", "Our own script averages the atoms' charges, and gives any maximum of the density on a bond between two like atoms of a non-metal or metalloid to those atoms.", "The values leave out spin–orbit coupling.", "The remaining notes are on the crystal's structure and ground state.", "The gap of a halide in r²SCAN+rVV10 is typically 25 to 35% too narrow, by our tests.", "With spin–orbit coupling a gap in r²SCAN+rVV10 is usually too narrow, so it needn't be nearer the real one than the gap without."], "structure": {"cell": {"a": 7.691, "b": 8.888, "c": 7.69, "beta": 109.51}, "sites": [["Na", "4g", 0.2547, 0.134, 0.0092], ["Na", "4g", 0.2652, 0.3831, 0.497], ["I", "2e", 0, 0.1267, 0.25], ["I", "2e", 0, 0.6231, 0.25], ["I", "2f", 0.5, 0.873, 0.25], ["Br", "2f", 0.5, 0.3781, 0.25]], "relaxed_in": "r²SCAN+rVV10", "starting_structure": "a calculated one from the Alexandria database"}, "values": {"mean_charges_e": {"Na": 0.87, "I": -0.86, "Br": -0.89}, "mean_basin_volumes_Å3": {"Na": 10.0, "I": 54.0, "Br": 45.6}}, "ground_state": {"method": "r²SCAN+rVV10", "program": "our DFT code", "energy_above_hull_meV_per_atom": 9, "magnetic_order": "none"}, "run_times": {"this_property": ["Our DFT code, r²SCAN+rVV10 single point with Bader charges (16 atoms, 72 k-points): 9 s on 16 vCPUs (Intel Xeon)."]}}